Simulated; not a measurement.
{"material": "amorphous Sb₅₉Se₂₇Te₁₄", "family": "selector and phase-change alloys", "design": {"base": "Sb", "second": "Se", "second_percent": 27, "third": "Te", "third_percent": 14, "fourth": null, "fourth_percent": 0}, "nominal_atomic_percent": {"Sb": 59.0, "Se": 27.0, "Te": 14.0}, "method": "A learned potential (a NEP) cooled 6 melts of about 100 atoms (starting temperature 1200 K) at 0.7 to 2.1 K/ps, under 0.3 GPa, and another, PET-MAD, annealed them. r²SCAN+rVV10 then relaxed each glass's atoms and volume at 0 K. The melts were cooled under a load, which was chosen to bring six trial glasses near their measured densities. So fast a quench leaves more disorder than a real glass has, and the composition may really crystallise or unmix. The cells were relaxed in r²SCAN+rVV10 at one k-point, without spin, first by VASP and then more tightly by our DFT code, which moved a cell's atoms by up to 0.52 Å. The density, the neighbours, the spectrum and HSE06's levels are our DFT code's, of the cells as it left them. The moduli, the formation energy and any dielectric constant are VASP's, of the cells as VASP had left them. A cell counts as relaxed if no force is over 0.15 eV/Å. A learned potential proposes how the ions follow a strain or a field, and directions in which it slides are pinned. That can leave one cell's modulus a fifth too high. The moduli are Voigt's averages, an upper bound. Neighbours are counted within 0.4 Å of the sum of their covalent radii but not across four-membered rings, and their means are over the atoms. The mean bond length averages each kind of bond's median. The formation energy is from the elements' crystals and molecules, whose runs had their own cutoff and k-meshes, with no correction. The electrons' responses are plain r²SCAN's. The spectrum is our DFT code's, of independent electrons on a 2×2×2 mesh, with the empty bands raised by HSE06's shift. Tauc's line is fitted where α is 100,000 to 400,000 per cm. The index is at 1550 nm, from that spectrum alone. The index leaves out the defects' absorption, below the Tauc gap or under 0.25 eV in r²SCAN. A nearly gapless cell's index can be a fifth from the others'. The gap between a cell's HSE06 levels is left out where its gap at Γ in r²SCAN+rVV10 is under 0.25 eV, as such a cell may have a lower state with spin.", "check_against_measurements": {"summary": "Against measurements on chalcogenide films and glasses, this method's mean error, and its root-mean-square error in a change, were: density 3% low and 4% (32 cases, and 1 with no value); Young's modulus 14% low and 20% (32 cases); index 7% high and 11% (18 cases); dielectric constant κ 4% high and 24% (8 cases, and 2 with no value); Tauc gap 22% low and 29% (27 cases). Over amorphous materials of all sorts, they were 1% high and 2% for 50 bond lengths, and 1% high and 13% for 53 coordination numbers. Between like materials the Tauc gap did no better than predicting no change. There were too few cases to judge dielectric constant κ. No formation energy or thermal conductivity was compared. The check didn't have our DFT code's relaxation, spectra and levels, so the errors with those are untested.", "properties": {"density": {"bar": "met", "least_change_taken_as_resolved": "10%"}, "Young's modulus": {"bar": "missed, with an error in a change of 20%, against a bar of 13% and 44% for predicting no change", "least_change_taken_as_resolved": "22%"}, "refractive index": {"bar": "missed, with an error in a change of 11%, against a bar of 3.5% and 22% for predicting no change", "least_change_taken_as_resolved": "13%"}, "mean bond length": {"bar": "missed, with an error in a change of 2.7% among films, against a bar of 2% and 22% for predicting no change", "least_change_taken_as_resolved": "4%"}, "mean coordination number": {"bar": "missed, with an error in a change of 13% (15% among films), against a bar of 10% and 69% for predicting no change", "least_change_taken_as_resolved": "17%"}}, "failed": {"Tauc gap, between like materials": "an error in a change of 29%, against a bar of 9% and 24% for predicting no change"}}, "density_g_per_cm3": {"mean": 5.822, "standard_error": 0.02, "cells": 6}, "youngs_modulus_gpa": null, "refractive_index": {"mean": 5.083, "standard_error": 0.058, "cells": 6}, "tauc_gap_ev": {"mean": 0.5, "standard_error": 0.036, "cells": 6}, "mean_coordination": {"mean": 2.757, "standard_error": 0.038, "cells": 6}, "mean_bond_length_angstrom": {"mean": 2.802, "standard_error": 0.003, "cells": 6}, "formation_energy_ev_per_atom": {"mean": -0.035, "standard_error": 0.003, "cells": 6}, "reuss_lower_bound_on_youngs_modulus_gpa": null, "neighbours": {"Sb": {"Sb": {"number": 1.718, "median_distance_angstrom": 2.923}, "Se": {"number": 0.966, "median_distance_angstrom": 2.648}, "Te": {"number": 0.511, "median_distance_angstrom": 2.89}}, "Se": {"Sb": {"number": 2.111, "median_distance_angstrom": 2.648}}, "Te": {"Sb": {"number": 2.155, "median_distance_angstrom": 2.89}}}, "spectrum": {"note": "Near and below the gap it includes the defect states that so fast a quench leaves. There one cell's transition can dominate, and so coarse a mesh can exaggerate it. Points that those lowest transitions dominate are left out.", "photon_energy_ev": [1.0, 1.5, 2.0, 2.5, 3.0, 3.5], "epsilon_2": [10.645, 17.029, 20.535, 22.111, 20.224, 17.02]}, "each_cells_hse06_gap_between_levels_at_gamma_ev": null, "hse06_shift_of_the_spectrum_ev": 0.223, "each_cells_refractive_index": [5.119, 4.838, 5.216, 5.241, 5.03, 5.071], "notes_on_the_results": {"why_null": "Values of each_cells_hse06_gap_between_levels_at_gamma_ev, youngs_modulus_gpa and reuss_lower_bound_on_youngs_modulus_gpa that aren't known to be sound are left out.", "remarks": ["3 of the 6 melts showed Bragg peaks at first, and ended amorphous only when cooled again, faster.", "Cell 1 gave no response to a field. The electrons didn't reach self-consistency.", "Cell 2 gave no response to a field. As VASP had left it, its gap in r²SCAN is under 0.25 eV, which is too narrow for a finite field.", "Cell 3 gave no response to a field. As VASP had left it, its gap in r²SCAN is under 0.25 eV, which is too narrow for a finite field.", "Cell 4 gave no response to a field. As VASP had left it, its gap in r²SCAN is under 0.25 eV, which is too narrow for a finite field.", "HSE06's highest filled and lowest empty levels at Γ may be a defect's.", "HSE06's shift is how much further apart it puts the six levels on each side of the gap, on average, than r²SCAN does.", "Tauc's line is fitted to the cells' mean r²SCAN spectrum of independent electrons, raised by HSE06's shift, where α is 100,000 to 400,000 cm⁻¹.", "The cells that have a spectrum have a mean density of 5.822 g/cm³.", "These cells' mean spectrum absorbs at the index's wavelength (α is about 70,000 cm⁻¹), so that figure is the real part."]}, "run_times": ["melt and quench on a learned NEP in LAMMPS, and an anneal on PET-MAD-S 1.6, 6 runs (99 to 101 atoms): 968 to 1,256 s each on 4 vCPUs (AMD EPYC).", "r²SCAN+rVV10 relaxation in our DFT code, 6 runs (99 to 101 atoms): 114 to 163 s each on 8 vCPUs (AMD EPYC).", "r²SCAN optical spectrum and HSE06 levels in our DFT code, 6 runs (99 to 101 atoms): 114 to 210 s each on 16 vCPUs (AMD EPYC, Intel Xeon)."]}